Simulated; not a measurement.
{"material": "amorphous Si₄₄H₃₃N₂₃ at 2.154 g/cm³", "family": "covalent amorphous films", "design": {"base": "Si", "second": "N", "second_percent": 23, "third": "H", "third_percent": 33, "fourth": null, "fourth_percent": 0, "packing": 90}, "nominal_atomic_percent": {"H": 33.0, "N": 23.0, "Si": 44.0}, "method": "One cell of this glass, which learned potentials quenched from the melt and DFT then relaxed. One cell's values scatter about the glass's. Springs hindered gas molecules from forming while it was hot, and where there is Si they also hinder any O from bonding to C or H. The density is an input. So fast a quench leaves far more dangling bonds than a real film has, and the composition may really crystallise or unmix. VASP then calculated the cells in r²SCAN+rVV10 at one k-point, without spin. A cell counts as relaxed if no force is over 0.15 eV/Å. A learned potential proposes how the ions follow a strain or a field, and directions in which it slides are pinned. That can leave one cell's modulus a fifth too high. The moduli are Voigt's averages, an upper bound. Neighbours are counted within 0.4 Å of the sum of their covalent radii but not across four-membered rings, and their means are over the atoms other than hydrogen. The mean bond length averages each kind of bond's median, and leaves out bonds to hydrogen. The formation energy is from the elements' crystals and molecules, whose runs had their own cutoff and k-meshes, with no correction. The electrons' responses are plain r²SCAN's. The spectrum is of independent electrons on a finer mesh, with the empty bands raised by HSE06's shift. The index is at 633 nm, from ε∞ in a finite field, with that spectrum's dispersion. A defect's absorption can pull a cell's index below √ε∞.", "check_against_measurements": {"summary": "Against measurements on deposited films, at their measured densities, this method's mean error, and its root-mean-square error in a change, were: Young's modulus 15% high and 31% (9 cases, and 4 with no value); index 31% high and 76% (10 cases, and 7 with no value); dielectric constant κ 4% low and 23% (13 cases, and 1 with no value). Over amorphous materials of all sorts, they were 1% high and 2% for 50 bond lengths, and 1% high and 13% for 53 coordination numbers. The index did no better than predicting no change. No formation energy or thermal conductivity was compared.", "properties": {"Young's modulus": {"bar": "missed, with an error in a change of 31%, against a bar of 22% and 143% for predicting no change", "least_change_taken_as_resolved": "37%"}, "dielectric constant κ": {"bar": "missed, with an error in a change of 23%, against a bar of 15% and 40% for predicting no change", "least_change_taken_as_resolved": "27%"}, "mean bond length": {"bar": "missed, with an error in a change of 2.7% among films, against a bar of 2% and 22% for predicting no change", "least_change_taken_as_resolved": "4%"}, "mean coordination number": {"bar": "missed, with an error in a change of 13% (15% among films), against a bar of 10% and 69% for predicting no change", "least_change_taken_as_resolved": "17%"}}, "failed": {"refractive index": "an error in a change of 76%, against a bar of 3.5% and 18% for predicting no change"}}, "atoms_in_the_cell": {"H": 44, "N": 30, "Si": 58}, "density_g_per_cm3": 2.154, "youngs_modulus_gpa": 83.835, "mean_coordination": 3.648, "mean_bond_length_angstrom": 1.958, "formation_energy_ev_per_atom": -0.356, "pressure_gpa": 3.818, "static_dielectric_constant": 8.463, "refractive_index": 2.52, "bulk_modulus_gpa": 55.824, "shear_modulus_gpa": 33.542, "electronic_dielectric_constant": 5.848, "hse06_gap_between_levels_at_gamma_ev": 1.159, "failures": [], "structure_from_the_learned_potential": {"cubic_cell_side_angstrom": 11.73, "positions_angstrom": {"H": [[11.593, 10.092, 8.987], [1.638, 6.639, 9.034], [2.177, 6.503, 3.08], [6.468, 9.887, 5.556], [7.577, 10.283, 7.771], [1.283, 9.008, 10.255], [1.443, 2.936, 9.309], [11.237, 5.097, 10.243], [0.91, 5.721, 4.824], [7.156, 4.468, 2.992], [10.991, 10.149, 11.028], [3.435, 9.543, 7.121], [9.761, 1.038, 2.213], [8.351, 10.993, 4.088], [3.742, 8.064, 9.295], [1.466, 5.621, 10.292], [2.006, 10.681, 11.414], [6.569, 2.494, 4.104], [11.431, 10.74, 2.954], [9.189, 5.997, 7.357], [11.573, 7.215, 6.637], [11.526, 9.556, 6.91], [5.804, 4.045, 2.642], [6.535, 4.076, 7.298], [5.464, 9.371, 8.215], [11.67, 5.281, 0.523], [9.332, 10.221, 2.792], [9.844, 10.732, 7.801], [3.13, 4.835, 9.45], [2.316, 5.112, 1.385], [7.881, 2.604, 11.522], [8.577, 11.67, 1.036], [4.486, 10.485, 0.406], [11.119, 7.09, 8.792], [9.166, 3.814, 10.983], [9.257, 3.227, 1.346], [4.48, 5.266, 7.386], [6.494, 1.893, 2.176], [3.254, 10.918, 2.413], [10.284, 2.1, 10.597], [5.229, 0.756, 3.301], [2.666, 6.151, 6.095], [3.598, 8.916, 11.137], [11.27, 0.426, 0.948]], "N": [[9.159, 5.938, 0.845], [7.278, 1.795, 11.448], [11.423, 7.048, 2.358], [4.188, 8.464, 1.978], [4.06, 9.73, 4.564], [6.481, 6.716, 1.645], [8.915, 9.207, 0.446], [6.853, 10.818, 11.003], [4.826, 5.218, 4.785], [1.78, 6.554, 10.037], [7.969, 5.042, 3.196], [6.001, 7.828, 3.971], [4.372, 6.527, 11.584], [8.83, 7.696, 2.921], [6.844, 7.87, 10.915], [6.85, 5.07, 11.279], [7.456, 6.208, 5.651], [11.021, 8.676, 4.543], [5.215, 7.662, 6.273], [8.935, 6.079, 9.803], [4.239, 7.277, 8.888], [1.674, 9.006, 3.173], [1.878, 7.633, 0.751], [6.847, 9.4, 1.769], [9.101, 8.857, 9.564], [7.128, 7.401, 8.189], [11.088, 7.632, 11.353], [9.196, 8.437, 6.742], [8.497, 3.615, 5.436], [10.059, 5.994, 4.69]], "Si": [[1.052, 2.916, 7.866], [0.429, 0.756, 7.214], [10.859, 8.439, 6.23], [10.518, 5.789, 9.143], [4.216, 3.007, 11.678], [1.701, 0.282, 10.817], [10.645, 1.308, 5.573], [8.199, 1.757, 8.307], [8.553, 5.13, 11.174], [5.843, 8.137, 2.354], [11.409, 4.956, 5.13], [0.403, 9.89, 3.938], [8.087, 6.345, 2.132], [7.975, 7.512, 9.662], [7.317, 0.076, 6.988], [8.628, 0.248, 5.143], [3.7, 5.093, 6.144], [8.219, 7.002, 6.927], [8.032, 2.344, 4.321], [1.458, 11.367, 5.501], [2.419, 1.508, 4.53], [5.491, 7.923, 7.929], [3.494, 10.54, 6.01], [3.544, 7.902, 0.48], [5.924, 1.726, 0.823], [0.483, 1.546, 0.612], [2.824, 2.97, 6.432], [3.773, 1.171, 10.189], [2.987, 3.866, 1.804], [10.344, 7.364, 3.654], [8.515, 5.187, 4.782], [1.359, 7.5, 2.386], [11.073, 4.362, 7.378], [5.652, 4.287, 10.271], [4.038, 5.919, 9.933], [11.72, 11.543, 9.237], [10.095, 8.996, 11.01], [1.027, 7.788, 11.014], [4.699, 1.639, 4.369], [5.091, 0.485, 6.435], [4.649, 3.958, 3.558], [5.878, 6.55, 5.105], [8.093, 0.275, 11.41], [8.988, 9.573, 8.019], [6.086, 6.528, 0.022], [11.361, 2.913, 3.9], [5.44, 8.929, 5.121], [5.284, 11.522, 11.466], [1.446, 2.297, 2.558], [8.558, 9.198, 2.124], [10.812, 6.429, 0.851], [4.314, 1.947, 8.005], [9.729, 0.9, 9.897], [6.3, 3.121, 8.414], [9.519, 2.448, 2.572], [3.298, 9.577, 3.02], [7.242, 9.336, 0.049], [9.431, 2.909, 6.721]]}}, "structure_relaxed_by_dft": {"cubic_cell_side_angstrom": 11.73, "positions_angstrom": {"H": [[11.578, 10.054, 8.98], [1.621, 6.63, 9.024], [2.189, 6.502, 3.088], [6.51, 9.905, 5.498], [7.551, 10.293, 7.808], [1.271, 9.045, 10.233], [1.43, 2.917, 9.341], [11.226, 5.116, 10.251], [0.93, 5.687, 4.862], [7.121, 4.481, 3.02], [10.994, 10.198, 11.041], [3.395, 9.491, 7.097], [9.768, 1.001, 2.262], [8.375, 10.993, 4.106], [3.671, 8.037, 9.206], [1.496, 5.639, 10.331], [2.012, 10.649, 11.436], [6.57, 2.46, 4.127], [11.381, 10.727, 2.944], [9.22, 6.015, 7.36], [11.542, 7.181, 6.656], [11.56, 9.55, 6.93], [5.812, 4.033, 2.645], [6.528, 4.074, 7.329], [5.463, 9.411, 8.203], [11.686, 5.292, 0.507], [9.277, 10.248, 2.831], [9.814, 10.793, 7.784], [3.116, 4.858, 9.449], [2.37, 5.15, 1.365], [7.842, 2.625, 11.36], [8.589, 11.694, 1.038], [4.51, 10.464, 0.364], [11.106, 7.119, 8.782], [9.17, 3.79, 10.948], [9.158, 3.177, 1.345], [4.566, 5.265, 7.397], [6.512, 1.873, 2.198], [3.278, 10.94, 2.389], [10.293, 2.11, 10.579], [5.248, 0.695, 3.331], [2.709, 6.16, 6.161], [3.589, 8.913, 11.111], [11.238, 0.444, 0.885]], "N": [[9.169, 5.928, 0.841], [7.274, 1.792, 11.446], [11.428, 7.06, 2.359], [4.185, 8.455, 1.958], [4.078, 9.705, 4.537], [6.482, 6.703, 1.632], [8.907, 9.228, 0.452], [6.859, 10.827, 10.988], [4.833, 5.196, 4.8], [1.732, 6.581, 10.033], [7.954, 5.041, 3.205], [6.006, 7.801, 3.952], [4.379, 6.518, 11.564], [8.835, 7.697, 2.909], [6.848, 7.87, 10.916], [6.866, 5.052, 11.284], [7.465, 6.207, 5.661], [11.039, 8.675, 4.557], [5.255, 7.689, 6.261], [8.941, 6.096, 9.807], [4.268, 7.278, 8.88], [1.679, 9.026, 3.15], [1.871, 7.641, 0.74], [6.839, 9.385, 1.766], [9.099, 8.886, 9.562], [7.132, 7.418, 8.19], [11.079, 7.674, 11.373], [9.205, 8.461, 6.75], [8.483, 3.614, 5.445], [10.066, 5.991, 4.68]], "Si": [[1.045, 2.893, 7.895], [0.429, 0.735, 7.229], [10.878, 8.433, 6.244], [10.525, 5.813, 9.146], [4.213, 2.99, 11.695], [1.673, 0.259, 10.868], [10.655, 1.349, 5.599], [8.193, 1.742, 8.323], [8.565, 5.115, 11.164], [5.835, 8.117, 2.338], [11.405, 4.945, 5.145], [0.399, 9.9, 3.922], [8.09, 6.335, 2.124], [7.977, 7.527, 9.665], [7.301, 0.078, 6.985], [8.66, 0.246, 5.161], [3.734, 5.083, 6.186], [8.228, 7.012, 6.929], [8.029, 2.336, 4.328], [1.466, 11.387, 5.49], [2.429, 1.548, 4.545], [5.499, 7.954, 7.925], [3.475, 10.489, 5.989], [3.539, 7.89, 0.456], [5.941, 1.722, 0.842], [0.437, 1.598, 0.587], [2.825, 2.968, 6.465], [3.736, 1.166, 10.206], [2.972, 3.878, 1.82], [10.349, 7.369, 3.654], [8.52, 5.185, 4.786], [1.37, 7.504, 2.383], [11.062, 4.363, 7.4], [5.659, 4.266, 10.291], [4.083, 5.905, 9.907], [11.719, 11.506, 9.251], [10.094, 9.04, 11.021], [1.015, 7.823, 11.001], [4.7, 1.604, 4.38], [5.064, 0.431, 6.454], [4.651, 3.945, 3.558], [5.885, 6.541, 5.106], [8.108, 0.284, 11.407], [8.997, 9.602, 8.015], [6.092, 6.514, 0.01], [11.345, 2.925, 3.886], [5.481, 8.932, 5.086], [5.295, 11.537, 11.465], [1.43, 2.301, 2.566], [8.549, 9.206, 2.129], [10.82, 6.439, 0.848], [4.321, 1.919, 8.028], [9.747, 0.89, 9.893], [6.303, 3.105, 8.441], [9.493, 2.422, 2.567], [3.31, 9.59, 2.992], [7.232, 9.345, 0.042], [9.41, 2.917, 6.748]]}}, "run_times": ["melt and quenches on learned NEPs in LAMMPS, and an anneal on PET-MAD-S 1.6, 6 runs (128 to 132 atoms): 6,730 to 8,401 s each on 4 vCPUs (AMD EPYC).", "r²SCAN+rVV10 relaxation in VASP, 6 runs (128 to 132 atoms): 716 to 2,628 s each on 16 vCPUs (AMD EPYC, Intel Xeon).", "r²SCAN response to a field in VASP, 4 runs (129 to 132 atoms): 1,563 to 2,623 s each on 16 vCPUs (AMD EPYC).", "r²SCAN+rVV10 force constants in VASP, 4 runs (129 to 132 atoms): 567 to 818 s each on 16 vCPUs (AMD EPYC, Intel Xeon).", "r²SCAN+rVV10 elastic constants in VASP, 6 runs (128 to 132 atoms): 946 to 2,854 s each on 16 vCPUs (AMD EPYC, Intel Xeon).", "HSE06 levels in VASP, 4 runs (129 to 132 atoms): 140 to 211 s each on 16 vCPUs (AMD EPYC).", "r²SCAN optical spectrum in VASP, 4 runs (129 to 132 atoms): 392 to 1,068 s each on 16 vCPUs (AMD EPYC, Intel Xeon)."]}